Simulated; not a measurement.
{"formula": "MgF2", "space_group": "P4_2/mnm", "property": "the elastic constants, and the bulk, shear and Young's moduli", "method": {"name": "small strains, starting from the crystal as relaxed in optB86b-vdW", "program": "VASP 6.6.1", "run_in": "optB86b-vdW", "as_run": ["VASP strained the relaxed crystal, in optB86b-vdW."], "in_general": "The cell is strained slightly along each independent direction, its atoms are relaxed, and the elastic constants are read from the stresses, in the ground state's own method and magnetic order. The moduli are Hill's means for a dense polycrystal at 0 K. They say how a perfect crystal gives at first, and nothing of when it yields or breaks. Our DFT code, VASP or ABINIT gives the forces and stresses, and our own scripts fit the constants to them. Outside our DFT code they also relax the atoms, and they correct VASP's stress for its cutoff."}, "notes": ["VASP strained the relaxed crystal, in optB86b-vdW."], "values": {"bulk_modulus_in_GPa": 97, "shear_modulus_in_GPa": 51, "Young's_modulus_in_GPa": 130}, "structure": {"cell": {"a": 4.657, "c": 3.074}, "sites": [["Mg", "2a", 0, 0, 0], ["F", "4f", 0.303, 0.303, 0]], "relaxed_in": "optB86b-vdW", "starting_structure": "a measured one from the Crystallography Open Database"}, "notes_on_the_results": {"notes": ["Elastic constants in GPa (atoms relaxed under strains of about 1%, x along a and y in the plane of a and b): C₁₁ = 132, C₁₂ = 88.3, C₁₃ = 59.8, C₃₃ = 197, C₄₄ = 53.3, C₆₆ = 94.4.", "A polycrystal, by Hill's mean: bulk modulus 96.9 GPa, shear modulus 51.1 GPa, Young's modulus 130 GPa, Poisson's ratio 0.28."]}, "run_times": {"this_calculation": ["The learned potential PET-OMat, finite-difference Hessian to precondition DFT's relaxation, 4 runs (6 atoms): 9 to 10 s each on 4 vCPUs (AMD EPYC), summing to 37 s.", "VASP, optB86b-vdW relaxation in a fixed cell for the elastic constants, 4 runs (6 atoms, 300 k-points): from 40 s (2 steps) to 2.5 min (4 steps) on 16 vCPUs (AMD EPYC), summing to 6.3 min.", "Together these used 1.7 vCPU-hours."]}}